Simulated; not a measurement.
{"formula": "Sc5Pt4Cu", "space_group": "P4/mmm", "property": "orbital make-up of the electronic states", "method": {"name": "r²SCAN, with Löwdin's projections of the states", "program": "our DFT code", "known_error": "In our tests on 61 crystals, our DFT code and VASP agreed within 0.05 eV on a centre and 1 point on a share nine times in ten, but another choice of orbitals often changes a share by 10 to 60% of itself, and typically moves a centre by 0.1 eV, or by 0.3 for an early metal's d and 0.7 for a metal's p."}, "notes": ["Our DFT code projects the states on free atoms' orbitals, made orthogonal by Löwdin's method, and our own script averages over energy, so counts and shares are approximate.", "A shell's centre is the mean energy of the middle 80% of its filled states, over all its element's atoms, and its marks are the means around their 10% and 90% points. Its count includes its share of the bonds, so a formally empty shell has one too.", "Energies are from the Fermi level, and states are counted down to −12 eV, or −17 for Sc 3d. A shell may have gaps between its marks, so its centre is a mean and needn't be a level. Weight in a distant band can pull a mark far out, and the centre too.", "Densities of states are of both spins, and are converged to about 5%, except beside narrow peaks and in dips. Those at the Fermi level are averaged over about 0.1 eV, so beside a steep edge they take in its tail.", "The rest of the states lies in shells that aren't named, such as most elements' outer s, or in no orbital, as between the atoms. Most metals' empty p shells aren't projected on, so their neighbours' counts and shares take in part of that weight.", "The d shell of Sc is wide enough to take in part of the neighbours' states, so its weight in the filled states and at the Fermi level can be too high.", "These states are calculated without spin–orbit coupling, which would split Pt 5d."], "values": {"filled_shells": {"Sc 3d": {"electrons_per_atom": 1.8, "centre_eV": -2.85, "lower_mark_eV": -5.2, "upper_mark_eV": -0.4}, "Pt 5d": {"electrons_per_atom": 9.0, "centre_eV": -3.9, "lower_mark_eV": -5.1, "upper_mark_eV": -2.4}, "Cu 3d": {"electrons_per_atom": 9.7, "centre_eV": -3.24, "lower_mark_eV": -3.8, "upper_mark_eV": -2.7}}, "states_at_the_fermi_level_per_eV_per_atom": 0.53, "mean_states_per_eV_per_atom_in_ranges_from_the_fermi_level": {"−1.5 to 0 eV": 0.45, "−0.3 to 0 eV": 0.46, "0 to 0.3 eV": 0.64, "0 to 1.5 eV": 1.02}, "shares_at_the_fermi_level_percent": {"Sc 3d": 50, "Pt 5d": 16, "Cu 3d": 2, "the rest": 32}, "states_at_the_fermi_level_per_eV_per_atom_of_its_element": {"Sc 3d": 0.53, "Pt 5d": 0.21, "Cu 3d": 0.11}}, "structure": {"cell": {"a": 3.304, "c": 16.082}, "sites": [["Sc", "1a", 0, 0, 0], ["Sc", "2g", 0, 0, 0.2006], ["Sc", "2g", 0, 0, 0.4011], ["Pt", "2h", 0.5, 0.5, 0.0998], ["Pt", "2h", 0.5, 0.5, 0.3002], ["Cu", "1d", 0.5, 0.5, 0.5]], "relaxed_in": "r²SCAN", "starting_structure": "a calculated one from the Alexandria database"}, "ground_state": {"method": "r²SCAN", "program": "our DFT code", "energy_above_hull_meV_per_atom": 27, "magnetic_order": "none"}, "notes_on_the_results": {"notes": ["Within 1.5 eV of the Fermi level the density of states, per eV and atom and averaged over about 0.1 eV, is highest (1.54) at the upper end of that range. Within 1.5 eV of the Fermi level it is lowest (0.34) at the lower end of that range."]}, "run_times": {"this_property": ["Our DFT code, r²SCAN single point with density of states (10 atoms, 363 k-points, 1,600-point k-mesh for the density of states): 21 s on 16 vCPUs (AMD EPYC)."]}}